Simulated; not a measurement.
{"formula": "GaSb", "crystal": "GaSb", "space_group": "F-43m", "property": "how much a point defect lowers the lattice thermal conductivity", "of": {"defect": "La on Ga's site", "site": "4a (0, 0, 0)", "charge": 0, "unpaired_electrons": 0, "guest's_distance_from_that_site_in_r²SCAN_Å": 1.46, "masses_amu": {"La": 138.9, "Ga": 69.7}, "1e20_per_cm3_as_percent_of_the_atoms": 0.29}, "series": ["Defects on Ga's site in GaSb, at a charge of 0, as scatterers of heat", "La on Ga's site in GaSb, at each charge, as a scatterer of heat", "La on Ga's site in different crystals, at a charge of 0, as a scatterer of heat"], "method": {"programs": "VASP 6.6.1 for the forces, phono3py 4.13 for three-phonon scattering and the Boltzmann equation, FourPhonon 1.3 for four-phonon scattering, and our own scripts for the sum over the three lowest branches, isotope scattering (by Tamura's formula), relaxations, force constants and T-matrix", "steps": ["The defect's spin and starting structure were taken from a separate search of ours in VASP, among several structures.", "It was relaxed in r²SCAN in supercells of 64 and 216 sites, and from r²SCAN's structure in HSE06 and in PBEsol in 64, each at that method's own lattice constants. Since one k-point can distort a defect in the small supercell, r²SCAN relaxed it there with 4 symmetric ones, and the force that one alone then leaves was taken out of the other two methods' relaxations. Its distances and stretching constants are given for the large supercell in r²SCAN, and for the small one in the other two.", "In each of those, force constants were calculated for the guest and its first neighbours, and for any far-moved or spin-bearing atoms and their neighbours, by moves of ±0.02 Å, with symmetry used for equivalent atoms. In r²SCAN's small supercell that was done for the nearest 20 atoms, out to about the second neighbours, and every method takes the outer ones' part from there. HSE06 and PBEsol take the change from the small supercell to the large one from r²SCAN. Further out, to about 12 Å, the change in the force constants comes from the defect's strain and the pure crystal's third-order constants.", "Each phonon's rate of scattering is the T-matrix's, which holds to all orders for one defect in an endless crystal (after Mingo and others, 2010). It's averaged over the defect's orientations, multiplied by the concentration, and added to the phonon's other rates. A rate that is given for a frequency is a weighted mean over the phonons within about 12% of it, each scaled to it as the fourth power (or within about 20% and as the square, for the pure crystal's). So near a sharp resonance it can be far from the rate at that very frequency. Mass and bonds interfere, so their separate parts don't add up to the whole. A resonance here is a frequency at which one scattering channel's phase shift rises through an odd multiple of π/2, where that channel scatters as strongly as it can. It may be sharp or very broad, and is counted only if the shift goes on by at least 0.1π before it falls back. The shifts are found with the crystal's spectrum smoothed over about 0.2% of its highest frequency, so a resonance that needs a sharper feature of that spectrum, such as a flat band's edge, isn't counted. In 200 tests on coarser grids of frequencies and wavevectors, 96% gave the same result within 3%. In the others the lowest resonance moved by up to 60%, or was found on only one grid.", "The pure crystal was relaxed in each method, at 0 K and with no thermal expansion. HSE06's was relaxed in r²SCAN with the hybrid's change in the forces and stress added, as found in a supercell of 64 atoms.", "Its harmonic force constants come from moving each atom by ±0.02 Å, in r²SCAN in a supercell of 216 atoms. HSE06's and PBEsol's are those, plus the method's own difference from r²SCAN in 64 atoms. Each supercell has one k-point, away from Γ, and a cutoff of 420 eV. The host's Ga has its d shell in the PAW core. The dipoles' long-range part has VASP's Born charges in PBEsol, and the electronic permittivity in r²SCAN from our DFT code. It's multiplied by 1.07 in HSE06 and 0.92 in PBEsol, as fitted to their distant force constants.", "Its third- and fourth-order constants were fitted to the forces in small, randomly shaken supercells, in r²SCAN and in PBEsol. HSE06 has no fit of its own. It takes r²SCAN's, with the third order multiplied by 1.07, the ratio of the two methods' cubic forces in one shaken supercell.", "The conductivity is the lattice's alone, with three-phonon, four-phonon and natural isotope scattering, and is a mean over directions unless one is named. Relaxation times were summed over a mesh of 29,791 wavevectors, except in the three lowest branches, which our own script summed over 6,000 distinct ones that crowd towards Γ. There the three- and four-phonon rates are interpolated, with the three-phonon ones near Γ calculated on meshes two and four times as fine. For longer waves than were calculated, both are taken to fall as the square of the frequency. What the full solution of the Boltzmann equation adds to the relaxation times' result was taken from a mesh of 9,261 wavevectors, and the tunnelling between branches was added."], "known_error": "This method missed our pass mark against measurements at 300 K. For 11 impurities that give few free carriers, r²SCAN's added thermal resistivity is typically off by a factor of 1.6, either way, where the mark was 1.5. The worst three are off by 2.5 to 3, and the conductivity itself typically by 22%. Of 21 pairs of their samples that differ clearly, 15 are in the right order. A twelfth impurity gave no result. The change in the force constants is cut off beyond the nearest atoms, in every method alike. Against r²SCAN's own forces for a frozen sound wave, on ten dopants, that put the bonds' part of the scattering off by about 10% in the middle of the acoustic band, and by a typical factor of 1.5 (2.7 at worst) at the lowest frequencies tested, either way. Against published calculations of 12 defects, r²SCAN's added resistivity is within 40% for nine. For three shallow dopants it's about two to four times smaller than theirs, which we haven't explained."}, "results": {"r²SCAN": {"mean_conductivity_at_300_K_W_per_m_K": {"pure": 36.0, "1e17 per cm³": 35.6, "1e18 per cm³": 33.1, "1e19 per cm³": 24.0, "1e20 per cm³": 11.5, "1e21 per cm³": 4.03}, "defects_per_cm3_that_lower_it_by": {"a tenth": 1.4e+18, "half": 2.9e+19}, "with_1e20_defects_per_cm3": {"fall_at_300_K_percent": 68, "added_thermal_resistivity_at_300_K_m_K_per_kW": 59, "conductivity_at_300_K_with_part_of_the_scattering_W_per_m_K": {"the change of mass alone": 27.5, "the change of the bonds alone": 12.2}, "other_conductivities_W_per_m_K": {"at 200 K": {"pure": 58.8, "with_defects": 14.9}, "at 400 K": {"pure": 25.2, "with_defects": 9.46}, "at 600 K": {"pure": 15.2, "with_defects": 7.06}, "with boundaries that limit free paths to 20 nm, at 300 K": {"pure": 4.6, "with_defects": 2.87}, "with boundaries that limit free paths to 100 nm, at 300 K": {"pure": 11.0, "with_defects": 4.78}, "with boundaries that limit free paths to 1000 nm, at 300 K": {"pure": 23.4, "with_defects": 7.37}}, "below_which_half_of_the_heat_is_carried_by_relaxation_times_at_300_K": {"frequency_THz": {"pure": 1.2}, "free_path_nm": {"pure": 530}}, "mean_scattering_rates_of_phonons_at_300_K_per_ns": {"0.5 THz": {"by_the_defects": 0.46, "by_their_mass_alone": 0.02, "by_their_bonds_alone": 0.41, "in_the_pure_crystal": 1.8}, "1 THz": {"by_the_defects": 32, "by_their_mass_alone": 0.64, "by_their_bonds_alone": 17, "in_the_pure_crystal": 2.5}, "1.5 THz": {"by_the_defects": 110, "by_their_mass_alone": 15, "by_their_bonds_alone": 120, "in_the_pure_crystal": 15}, "2 THz": {"by_the_defects": 84, "by_their_mass_alone": 11, "by_their_bonds_alone": 90, "in_the_pure_crystal": 44}, "3 THz": {"by_the_defects": 48, "by_their_mass_alone": 1.7, "by_their_bonds_alone": 47, "in_the_pure_crystal": 50}}}, "lowest_resonance": {"frequency_THz": 1.1}, "the_guest's_neighbours": [{"to": "3 Sb", "distance_Å": 3.01, "stretching_constant_eV_per_Å2": 6.2}, {"to": "3 Ga", "distance_Å": 3.37, "stretching_constant_eV_per_Å2": 1.3}, {"to": "1 Sb", "distance_Å": 3.63, "stretching_constant_eV_per_Å2": 0.4}], "Ga's_neighbours_in_the_pure_crystal": [{"to": "4 Sb", "distance_Å": 2.66, "stretching_constant_eV_per_Å2": 5.1}], "principal_stiffnesses_against_moving_that_atom_alone_eV_per_Å2": {"La": [2.4, 10.0, 10.0], "Ga in the pure crystal": [7.9, 7.9, 7.9]}}, "PBEsol": {"mean_conductivity_at_300_K_W_per_m_K": {"pure": 29.6, "1e17 per cm³": 29.2, "1e18 per cm³": 26.8, "1e19 per cm³": 18.8, "1e20 per cm³": 8.94, "1e21 per cm³": 3.22}, "defects_per_cm3_that_lower_it_by": {"a tenth": 1.1e+18, "half": 2.4e+19}, "with_1e20_defects_per_cm3": {"fall_at_300_K_percent": 70, "added_thermal_resistivity_at_300_K_m_K_per_kW": 78, "conductivity_at_300_K_with_part_of_the_scattering_W_per_m_K": {"the change of mass alone": 22.5, "the change of the bonds alone": 9.4}, "other_conductivities_W_per_m_K": {"at 200 K": {"pure": 49.8, "with_defects": 11.7}, "at 400 K": {"pure": 20.4, "with_defects": 7.3}, "at 600 K": {"pure": 11.8, "with_defects": 5.36}, "with boundaries that limit free paths to 20 nm, at 300 K": {"pure": 4.13, "with_defects": 2.49}, "with boundaries that limit free paths to 100 nm, at 300 K": {"pure": 9.46, "with_defects": 3.86}, "with boundaries that limit free paths to 1000 nm, at 300 K": {"pure": 19.6, "with_defects": 5.62}}, "below_which_half_of_the_heat_is_carried_by_relaxation_times_at_300_K": {"frequency_THz": {"pure": 1.2}, "free_path_nm": {"pure": 420}}, "mean_scattering_rates_of_phonons_at_300_K_per_ns": {"0.5 THz": {"by_their_mass_alone": 0.025, "in_the_pure_crystal": 1.9}, "1 THz": {"by_their_mass_alone": 1.0, "in_the_pure_crystal": 3.7}, "1.5 THz": {"by_the_defects": 85, "by_their_mass_alone": 16, "by_their_bonds_alone": 87, "in_the_pure_crystal": 24}, "2 THz": {"by_the_defects": 110, "by_their_mass_alone": 9.0, "by_their_bonds_alone": 110, "in_the_pure_crystal": 53}, "3 THz": {"by_the_defects": 35, "by_their_mass_alone": 2.1, "by_their_bonds_alone": 34, "in_the_pure_crystal": 98}}}, "lowest_resonance": {"frequency_THz": 0.99}, "the_guest's_neighbours": [{"to": "3 Sb", "distance_Å": 2.99, "stretching_constant_eV_per_Å2": 5.8}, {"to": "3 Ga", "distance_Å": 3.22, "stretching_constant_eV_per_Å2": 1.8}, {"to": "1 Sb", "stretching_constant_eV_per_Å2": -0.2}], "Ga's_neighbours_in_the_pure_crystal": [{"to": "4 Sb", "distance_Å": 2.65, "stretching_constant_eV_per_Å2": 5.1}], "principal_stiffnesses_against_moving_that_atom_alone_eV_per_Å2": {"La": [3.0, 9.2, 9.2], "Ga in the pure crystal": [7.7, 7.7, 7.7]}}}, "structure": {"host": {"cell_in_Å": {"r²SCAN": {"a": 6.136}, "PBEsol": {"a": 6.127}}, "sites_in_r²SCAN": [["Ga", "4a", 0.0, 0.0, 0.0], ["Sb", "4c", 0.25, 0.25, 0.25]], "starting_structure": "a calculated one from the Materials Project"}, "the_guest's_place_in_r²SCAN_as_fractions_of_the_cell": [0.863, 0.863, 0.863], "nearby_atoms_in_r²SCAN_in_Å_from_the_guest_with_x_along_a_and_y_in_the_plane_of_a_and_b": [["La", 0.0, 0.0, 0.0], ["Sb", -0.83, -0.83, 2.77], ["Sb", -0.83, 2.77, -0.83], ["Sb", 2.77, -0.83, -0.83], ["Ga", -2.27, -2.27, 1.02], ["Ga", -2.27, 1.02, -2.27], ["Ga", 1.02, -2.27, -2.27], ["Sb", 2.09, 2.09, 2.09], ["Sb", -3.69, -0.65, -0.64], ["Sb", -0.65, -3.69, -0.64], ["Sb", -0.65, -0.65, -3.69]]}, "notes": {"on all the methods": ["These values are for this defect alone, spread at random, with no clusters or precipitates. The higher concentrations may be far more than the crystal can dissolve.", "In r²SCAN the guest has moved 1.5 Å off the site of the Ga that it replaces, so it isn't a plain substitution, and is more like an interstitial beside a vacancy.", "Spin–orbit coupling is left out.", "In r²SCAN, the added resistivity at 1e20 per cm³ changes by 2.1% without the finest mesh of wavevectors, by relaxation times, and by under 0.1% if the second neighbours' own force constants come from the strain alone.", "In the small supercell, one k-point leaves a force of up to 0.14 eV/Å in r²SCAN on the structure that was relaxed with several. So the defect feels its periodic images strongly there, and the other methods' differences from r²SCAN are less sure.", "The pure crystal's band gap closes, or nearly so, at Γ in PBEsol. The supercells' k-points avoid Γ, and have a gap.", "The pure crystal's own force constants and scattering rates were calculated once beforehand, in 258 core-hours, which the runs below leave out."], "on r²SCAN": ["Force constants that should be equal differ from their mean by up to 0.58 eV/Å², or 6.7% of a host atom's stiffness, so they are rough.", "Left free, it lost some of the symmetry of r²SCAN's structure in the small supercell, but gained only 2 meV by that. The single k-point lacks that symmetry too and is the likely cause, so it was relaxed again with the symmetry held, and that is the structure used."], "on HSE06": ["Left free, it lost some of the symmetry of r²SCAN's structure in the small supercell, but gained under 1 meV by that. The single k-point lacks that symmetry too and is the likely cause, so it was relaxed again with the symmetry held, and that is the structure used."], "on PBEsol": ["Left free, it lost some of the symmetry of r²SCAN's structure in the small supercell, but gained only 2 meV by that. The single k-point lacks that symmetry too and is the likely cause, so it was relaxed again with the symmetry held, and that is the structure used."]}, "run_times": ["r²SCAN relaxation in VASP, 5 runs (64 to 216 atoms): 910 to 1,800 s each on 32 vCPUs (AMD EPYC, Intel Xeon).", "r²SCAN relaxation in VASP (64 atoms): 117 s on 16 vCPUs (AMD EPYC).", "r²SCAN force constants in VASP (64 atoms): 8,475 s on 16 vCPUs (AMD EPYC).", "the change in the force constants, and the supercell's stability, 5 runs: 1 to 2 s each on 4 vCPUs (AMD EPYC, Intel Xeon).", "r²SCAN force constants in VASP, 17 runs (216 atoms): 1,768 to 12,233 s each on 32 vCPUs (AMD EPYC, Intel Xeon).", "the T-matrix, and the Boltzmann equation in phono3py, 3 runs: 293 to 433 s each on 16 vCPUs (AMD EPYC, Intel Xeon).", "the scattering's phase shifts, for any resonances, 3 runs: 75 to 110 s each on 16 vCPUs (AMD EPYC, Intel Xeon).", "HSE06 relaxation in VASP, 2 runs (64 atoms): 904 to 989 s each on 16 vCPUs (AMD EPYC).", "HSE06 force constants in VASP, 2 runs (64 atoms): 1,978 to 2,648 s each on 16 vCPUs (AMD EPYC).", "PBEsol relaxation in VASP, 2 runs (64 atoms): 162 to 249 s each on 16 vCPUs (AMD EPYC).", "PBEsol force constants in VASP (64 atoms): 899 s on 16 vCPUs (AMD EPYC)."]}